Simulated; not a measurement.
{"formula": "C16H14N2O4", "space_group": "P-1", "property": "spin–orbit splittings at the band edges", "method": {"name": "r²SCAN with spin–orbit coupling", "program": "dft", "known_error": "In our tests on 11 semiconductors with no atom heavier than tellurium, r²SCAN's split-off energies were typically 5% under the measured ones (in Carrier and Wei, arXiv:cond-mat/0403409), while its gaps are usually too narrow, and its spin splittings have had only one test against measurement (Sakano et al., arXiv:1205.3005)."}, "notes": ["The bands, and so the gap, were made self-consistent with spin–orbit coupling, with no atom moved.", "The crystal has an inversion, which with time reversal keeps every level twofold, so no band's spins are split.", "Coordinates of k are in the reciprocal axes of the conventional cell.", "The remaining notes are on the crystal's structure and ground state.", "In a crystal of molecules, the gap in r²SCAN+rVV10 was typically 35 to 45% narrower than by G₀W₀ in our tests."], "structure": {"cell": {"a": 5.899, "b": 7.501, "c": 8.096, "alpha": 93.99, "beta": 93.9, "gamma": 113.04}, "sites": [["C", "2i", 0.0012, 0.217, 0.4082], ["C", "2i", 0.0793, 0.951, 0.5213], ["C", "2i", 0.166, 0.6881, 0.6409], ["C", "2i", 0.2212, 0.2701, 0.9824], ["C", "2i", 0.295, 0.1335, 0.0476], ["C", "2i", 0.4417, 0.8288, 0.1692], ["C", "2i", 0.4637, 0.0766, 0.9693], ["C", "2i", 0.4749, 0.3068, 0.7737], ["H", "2i", 0.0891, 0.3152, 0.0409], ["H", "2i", 0.1928, 0.2857, 0.3818], ["H", "2i", 0.1801, 0.4798, 0.7723], ["H", "2i", 0.2186, 0.0722, 0.1581], ["H", "2i", 0.2723, 0.0178, 0.4966], ["H", "2i", 0.3081, 0.8607, 0.2371], ["H", "2i", 0.4579, 0.6229, 0.3361], ["O", "2i", 0.0611, 0.5461, 0.7341], ["O", "2i", 0.3774, 0.7358, 0.6018], ["N", "2i", 0.3063, 0.3537, 0.8463]], "relaxed_in": "r²SCAN+rVV10", "starting_structure": "a measured one from the Crystallography Open Database"}, "values": {"r²SCAN_gap_without_the_coupling_eV": 2.77, "r²SCAN_gap_with_the_coupling_eV": 2.77, "valence_top_at": "zone-boundary point k = (0.5, 0, −0.5)", "conduction_bottom_at": "zone-boundary point k = (0.5, 0, −0.5)", "valence_spin_splitting_meV": 0, "valence_spin_splitting_coefficient_α_eV_Å": 0, "conduction_spin_splitting_meV": 0, "conduction_spin_splitting_coefficient_α_eV_Å": 0}, "ground_state": {"method": "r²SCAN+rVV10", "program": "dft", "energy_above_hull_meV_per_atom": 215, "magnetic_order": "none"}, "notes_on_the_results": {"notes": ["Without the coupling, neither edge is a threefold level that lies clear of the other bands, so no split-off energy is given.", "The remaining notes are on the crystal's structure and ground state.", "Its volume ends 7% smaller than in the measured structure from which it began. The calculation leaves out thermal and zero-point expansion."]}, "run_times": {"this_property": ["r²SCAN single point, 2 runs (36 atoms): 11 s (36 k-points) and 18 s (140 k-points) on 16 vCPUs (Intel Xeon).", "r²SCAN single point with band energies, 3 runs (36 atoms, 36 k-points): from 8 s (bands at 131 k-points) to 10 s (bands at 30 k-points) on 16 vCPUs, summing to 26 s.", "r²SCAN+SOC single point with band energies (36 atoms, 36 k-points, with a search for the band edges over many further k-points): 24 s on 16 vCPUs (Intel Xeon).", "Together these used 21 vCPU-minutes."]}}